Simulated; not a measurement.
{"formula": "Ca2FeMoO6", "space_group": "C2/m", "property": "Bader charges", "method": {"name": "r²SCAN+U (U = 2.5 eV on Fe and 2.7 eV on Mo), with Bader's analysis of the density", "program": "our DFT code", "known_error": "In our tests on over 100 crystals, our DFT code's and VASP's mean charges of an element differed by 0.01 e in the median, and by about 0.3 e at most, in perchlorates, where our DFT code's match a calculation with all the electrons."}, "notes": ["A Bader charge is not an oxidation state: in a salt it's usually smaller, and in an alloy it also counts how the atoms share the space.", "Our own script averages the atoms' charges, and gives any maximum of the density on a bond between two like atoms of a non-metal or metalloid to those atoms.", "The remaining notes are on the crystal's structure and ground state.", "In our tests on oxides, the gap in r²SCAN with a U missed measured ones by 0.5 eV on average, and was about as often too wide as too narrow.", "r²SCAN+U can choose the wrong magnetic order, or give one to a crystal that really has none."], "caution": "The crystal's structure or ground state is in some doubt; see the notes after the results.", "values": {"mean_charges_e": {"Ca": 1.62, "Fe": 1.56, "Mo": 2.87, "O": -1.28}, "mean_basin_volumes_Å3": {"Ca": 11.8, "Fe": 8.8, "Mo": 8.3, "O": 12.8}}, "structure": {"cell": {"a": 9.428, "b": 5.53, "c": 5.549, "beta": 125.66}, "sites": [["Ca", "4i", 0.2503, 0, 0.7317], ["Fe", "2a", 0, 0, 0], ["Mo", "2d", 0, 0.5, 0.5], ["O", "4i", 0.2596, 0, 0.1582], ["O", "8j", 0.056, 0.2589, 0.3207]], "relaxed_in": "r²SCAN+U (U = 2.5 eV on Fe and 2.7 eV on Mo)", "starting_structure": "a calculated one from the Alexandria database"}, "ground_state": {"method": "r²SCAN+U", "program": "our DFT code", "energy_above_hull_meV_per_atom": 42, "magnetic_order": "antiferromagnetic"}, "notes_on_the_results": {"notes": ["The remaining notes are on the crystal's structure and ground state.", "Another structure of this formula, a measured one (COD 4002219) in space group P2_1/c, lies 37 meV per atom below the crystal."]}, "run_times": {"this_property": ["Our DFT code, r²SCAN+U single point with Bader charges (20 atoms, 192 k-points, spin-polarised): 32 s on 16 vCPUs (Intel Xeon)."]}}